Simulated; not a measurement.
{"formula": "LaMg3Cu8", "space_group": "R3m", "property": "electric field gradients and quadrupole couplings", "method": {"name": "r²SCAN", "program": "dft", "known_error": "In our tests on 74 crystals, 83 quadrupole couplings of various elements lay typically 10% from the measured ones, and within 25% four times in five, though small ones can be far off."}, "notes": ["The gradients are for atoms at rest. Vzz is the tensor's principal value of largest size. A coupling is the size of eQVzz/h, for the isotope's tabulated quadrupole moment Q (Stone, IAEA, INDC(NDS)-0833, 2021). A site's number counts its element's sites in the structure's order."], "caution": "Some of these results are doubtful; see the notes after them.", "structure": {"cell": {"a": 5.017, "c": 25.198}, "sites": [["La", "3a", 0, 0, 0], ["Mg", "3a", 0, 0, 0.1293], ["Mg", "3a", 0, 0, 0.4953], ["Mg", "3a", 0, 0, 0.6114], ["Cu", "3a", 0, 0, 0.3093], ["Cu", "3a", 0, 0, 0.8119], ["Cu", "9b", 0.1661, 0.8339, 0.3991], ["Cu", "9b", 0.1684, 0.8316, 0.8918]], "relaxed_in": "r²SCAN", "starting_structure": "a calculated one from the Alexandria database"}, "values": {"sites": {"La": {"Vzz_1e21_V_per_m2": -2.52, "asymmetry": 0.0, "isotope": "139La", "quadrupole_coupling_size_MHz": 12.6, "highest_NQR_line_MHz": 2.69}, "Mg1": {"Vzz_1e21_V_per_m2": -0.38, "asymmetry": 0.0, "isotope": "25Mg", "quadrupole_coupling_size_MHz": 1.83, "highest_NQR_line_MHz": 0.549}, "Mg2": {"Vzz_1e21_V_per_m2": 0.13, "asymmetry": 0.0, "isotope": "25Mg", "quadrupole_coupling_size_MHz": 0.629, "highest_NQR_line_MHz": 0.189}, "Mg3": {"Vzz_1e21_V_per_m2": 0.67, "asymmetry": 0.0, "isotope": "25Mg", "quadrupole_coupling_size_MHz": 3.24, "highest_NQR_line_MHz": 0.972}, "Cu1": {"Vzz_1e21_V_per_m2": -5.6, "asymmetry": 0.0, "Vzz_axis": "along c", "isotope": "63Cu", "quadrupole_coupling_size_MHz": 29.8, "highest_NQR_line_MHz": 14.9}, "Cu2": {"Vzz_1e21_V_per_m2": -4.11, "asymmetry": 0.0, "Vzz_axis": "along c", "isotope": "63Cu", "quadrupole_coupling_size_MHz": 21.9, "highest_NQR_line_MHz": 10.9}, "Cu3": {"Vzz_1e21_V_per_m2": -4.69, "asymmetry": 0.39, "Vzz_axis": "at 36° to its shortest bond (to Cu)", "isotope": "63Cu", "quadrupole_coupling_size_MHz": 24.9, "highest_NQR_line_MHz": 12.8}, "Cu4": {"Vzz_1e21_V_per_m2": -4.82, "asymmetry": 0.16, "Vzz_axis": "at 33° to its shortest bond (to Cu)", "isotope": "63Cu", "quadrupole_coupling_size_MHz": 25.6, "highest_NQR_line_MHz": 12.9}}}, "ground_state": {"method": "r²SCAN", "program": "dft", "energy_above_hull_meV_per_atom": 31, "magnetic_order": "none"}, "notes_on_the_results": {"notes": ["By Löwdin's projections, Cu1's d orbitals hold 9.74 electrons, and dxy + dx²−y² − (dxz + dyz)/2 − dz² is 0.00, with z along the axis of Vzz; Cu3's d orbitals hold 9.77 electrons, and dxy + dx²−y² − (dxz + dyz)/2 − dz² is +0.01, with z along the axis of Vzz; Cu4's d orbitals hold 9.80 electrons, and dxy + dx²−y² − (dxz + dyz)/2 − dz² is +0.01, with z along the axis of Vzz. These counts move charge from anions to cations, so they compare only between sites with like neighbours, and to about 0.03 electron. A positive imbalance makes Vzz more positive, but uneven p orbitals, which aren't counted, often outweigh it.", "At La, Mg1, Mg2 and Mg3, a coarser mesh of k-points may change the gradient by up to a quarter, or by 0.04 × 10²¹ V/m² where it is small."]}, "run_times": {"this_property": ["r²SCAN single point with electric field gradients (12 atoms, 1,323 k-points): 30 s on 16 vCPUs (AMD EPYC).", "r²SCAN single point with electric field gradients (12 atoms, 500 k-points): 53 s on 4 vCPUs (AMD EPYC).", "r²SCAN single point (12 atoms, 500 k-points): 66 s on 4 vCPUs (AMD EPYC).", "Together these used 16 vCPU-minutes."]}}